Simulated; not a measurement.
{"formula": "Sc4IrAg3", "space_group": "R-3m", "property": "electric field gradients and quadrupole couplings", "method": {"name": "r²SCAN", "program": "dft", "known_error": "These runs use's own PAW data, which differ from the ground state's."}, "notes": ["The gradients are for atoms at rest. Vzz is the tensor's principal value of largest size. A coupling is the size of eQVzz/h, for the isotope's tabulated quadrupole moment Q (Stone, IAEA, INDC(NDS)-0833, 2021). A site's number counts its element's sites in the structure's order.", "Spin–orbit coupling is left out, which can move the gradients at and beside Ir. In our tests it moved some heavy elements' by next to nothing, and Bi's in Bi₂Se₃ by over half."], "structure": {"cell": {"a": 4.751, "c": 23.294}, "sites": [["Sc", "6c", 0, 0, 0.1183], ["Sc", "6c", 0, 0, 0.3695], ["Ir", "3a", 0, 0, 0], ["Ag", "3b", 0, 0, 0.5], ["Ag", "6c", 0, 0, 0.2462]], "relaxed_in": "r²SCAN", "starting_structure": "a guess, made by putting other elements into another crystal's structure, and relaxing or resizing it with learned potentials"}, "values": {"sites": {"Sc1": {"Vzz_1e21_V_per_m2": -1.57, "asymmetry": 0.0, "isotope": "45Sc", "quadrupole_coupling_size_MHz": 8.35, "highest_NQR_line_MHz": 1.79}, "Sc2": {"Vzz_1e21_V_per_m2": 1.42, "asymmetry": 0.0, "isotope": "45Sc", "quadrupole_coupling_size_MHz": 7.54, "highest_NQR_line_MHz": 1.62}, "Ir": {"Vzz_1e21_V_per_m2": 8.59, "asymmetry": 0.0, "Vzz_axis": "along c (towards a neighbouring Sc)", "isotope": "191Ir", "quadrupole_coupling_size_MHz": 170, "highest_NQR_line_MHz": 84.8}, "Ag1": {"Vzz_1e21_V_per_m2": -1.76, "asymmetry": 0.0}, "Ag2": {"Vzz_1e21_V_per_m2": -1.48, "asymmetry": 0.0}}}, "ground_state": {"method": "r²SCAN", "program": "dft", "energy_above_hull_meV_per_atom": 6, "magnetic_order": "none"}, "notes_on_the_results": {"notes": ["By Löwdin's projections in the DFT code, Ir's d orbitals hold 8.17 electrons, and dxy + dx²−y² − (dxz + dyz)/2 − dz² is +0.04, with z along the axis of Vzz. These counts move charge from anions to cations, so they compare only between sites with like neighbours, and to about 0.03 electron. A positive imbalance makes Vzz more positive, but uneven p orbitals, which aren't counted, often outweigh it.", "The gradient at Ir is less sure than the known error says.", "At Sc1, Sc2, Ag1 and Ag2, a coarser mesh of k-points may change the gradient by up to a quarter, or by 0.04 × 10²¹ V/m² where it is small."]}, "run_times": {"this_property": ["r²SCAN single point with electric field gradients (8 atoms, 2,916 k-points): 2.5 min on 4 vCPUs (Intel Xeon).", "r²SCAN single point with electric field gradients on a coarser k-mesh as a check (8 atoms, 1,323 k-points): 27 s on 4 vCPUs (Intel Xeon).", "r²SCAN single point (8 atoms, 784 k-points): 20 s on 4 vCPUs (AMD EPYC).", "Together these used 13 vCPU-minutes."]}}